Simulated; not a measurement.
{"material": "amorphous SiO₂/largely crystalline HfO₂ with an oxide layer of 75% Sn and 25% Ga", "family": "dipole layers between amorphous silica and largely crystalline hafnia", "design": {"dopant": "Sn", "codopant": "Ga", "share": 25}, "added_cations_1e14_per_cm2": {"Ga": 1.81, "Sn": 5.44}, "method": "Learned potentials made this structure. NEP89 quenched the two films, and PET-MAD relaxed them, and then, with every mass set to 25 u, melted the middle of the stack at 5000 K, held it at 3200 K for 4.5 ps, cooled it to 1400 K in 9 ps and then to 100 K, and relaxed it. r²SCAN at 500 eV (PAW, Γ point, dipole correction) then relaxed it for up to 12 steps, towards 0.12 eV/Å. Atoms tagged 0 stayed where the potentials put them, and those tagged 2 moved as one body. The undoped stacks' and crystalline oxides' values were calculated beforehand in the DFT code, with the same PAW files. A threshold shift is the vacuum step of a blank, which is the same stack with a layer of HfO₂, less this stack's.", "check_against_measurements": "This method missed its check: for six elements, differences between mean shifts were 0.32 V off, where 0.25 was allowed and predicting no change gives 0.44. That supports a large change's direction, and not its size. The other quantities are unchecked. No measured shift was compared for Ga. No measured shift was compared for Sn.", "limits": "There is no silicon channel, gate metal or fixed charge, and the layer was put at the interface by hand. The potentials have no explicit long-range electrostatics. PET-MAD's energies favour large dipoles more than r²SCAN's do, so it probably exaggerates differences between layers. The slab's free faces can set its gap. The melt's height is fixed by an assumed volume for each oxide, which the added thickness mostly repeats.", "note": "This is one small glass. Its step scatters from glass to glass by 0.6 to 1.2 V, depending on the layer, so only the mean of many is a prediction. A state's shares are as the DFT code divides it among the atoms, and another division would give other shares.", "zero_of_the_shifts": "The blank only adds HfO₂ to HfO₂, which should shift nothing, yet its vacuum step lies 0.26 ± 0.05 V from that of the stack with no layer, for an unknown cause. So the zero of these shifts is unsure by about that much, and those from the blank were mostly more negative than the measured ones.", "threshold_shift_of_all_cells_V": {"mean": 0.114, "standard_error": 0.069, "cells": 120, "mean_from_the_stack_with_no_layer": 0.375}, "r2SCAN": {"vacuum_step_hafnia_less_silica_eV": -1.367, "slab_gap_eV": 2.596, "highest_filled_state_shares": {"Si": 0.0, "O": 0.94, "Hf": 0.06, "Sn": 0.0, "Ga": 0.0}, "lowest_empty_state_shares": {"Si": 0.02, "O": 0.59, "Hf": 0.05, "Sn": 0.34, "Ga": 0.01}, "threshold_shift_V": -0.725, "largest_force_left_eV_per_angstrom": 0.1, "dopants": {"Ga": {"effective_coordination_number": 4.69, "oxygen_bond_angstrom": 1.911, "share_of_its_oxygens_on_Si": 0.12, "share_of_its_oxygens_on_Hf": 0.62}, "Sn": {"effective_coordination_number": 5.08, "oxygen_bond_angstrom": 2.039, "share_of_its_oxygens_on_Si": 0.17, "share_of_its_oxygens_on_Hf": 0.71}}, "Si_O_Si_bridges": 44, "oxygens_on_one_Si": 8, "O_O_bonds": 0}, "structure_from_the_learned_potentials": {"cell_angstrom": [10.5, 10.5, 29.0], "elements": "Si O Si Si Si O O O O Si O O Si O O O O O Si O O Si O O Si Si O Si O Si O O O O Si O O Si O Si O O O Si Si O Si Si Si O Si O O O Si O O O O O O O O Si O O O O O Si O O O Hf Hf Hf Hf Hf Hf O Hf O Hf O O O O O Hf Hf O O O O Hf O O O Hf O O O O O Hf O O O O Hf Hf Hf Hf O O O O O O O O Hf O Hf O O O Hf O O O O Hf O O O O Hf O Hf O O Hf O O O Sn Ga Ga O Sn O O Sn O O O O O O Sn O Sn O Sn O O", "tags": "11110110001110111110001100100110001001000111100100111100011001000011011112122121111121212221122221111212121121221211221111211221112211222222122211111111111111111111111", "positions_angstrom": [[9.175, 8.514, 11.696], [9.313, 10.125, 11.836], [6.322, 8.145, 11.713], [2.68, 7.925, 9.278], [8.864, 7.868, 6.29], [9.962, 2.198, 11.818], [1.952, 6.55, 13.074], [5.533, 2.681, 6.628], [7.373, 4.471, 5.988], [2.384, 2.802, 8.843], [1.345, 9.106, 15.732], [9.268, 4.085, 10.25], [5.039, 5.322, 11.715], [10.433, 10.126, 8.518], [3.424, 9.39, 9.372], [8.76, 1.2, 9.731], [9.165, 8.113, 10.124], [3.152, 1.601, 9.591], [7.884, 7.532, 9.329], [9.747, 3.645, 5.339], [7.304, 3.575, 8.432], [9.928, 2.061, 5.719], [5.3, 6.92, 12.026], [10.422, 7.836, 12.392], [4.35, 5.27, 8.748], [6.373, 3.944, 7.138], [2.037, 7.612, 10.716], [0.784, 9.171, 7.506], [3.167, 4.187, 8.628], [2.077, 4.975, 12.82], [0.952, 4.462, 11.745], [6.188, 0.344, 5.609], [8.029, 0.079, 7.454], [1.421, 7.861, 8.192], [0.087, 3.422, 10.888], [2.064, 2.247, 7.38], [4.922, 0.519, 7.962], [5.843, 0.638, 12.082], [10.311, 8.581, 6.369], [8.949, 4.845, 6.12], [3.718, 6.763, 8.827], [8.964, 0.884, 16.841], [7.808, 7.919, 12.355], [8.469, 4.59, 8.969], [4.159, 0.355, 9.384], [1.906, 10.106, 6.823], [2.13, 1.106, 6.247], [8.842, 1.084, 11.343], [5.07, 1.144, 6.461], [5.334, 5.141, 7.479], [7.131, 8.178, 16.292], [5.83, 9.535, 12.405], [5.173, 0.633, 10.614], [7.736, 5.938, 9.467], [7.746, 10.481, 5.848], [3.649, 1.097, 5.663], [9.071, 6.394, 5.615], [5.142, 5.025, 10.132], [5.212, 1.577, 13.305], [9.815, 1.931, 7.348], [0.899, 1.515, 5.248], [7.16, 9.485, 15.379], [9.45, 4.824, 7.677], [9.256, 0.728, 8.287], [8.181, 7.773, 7.775], [7.981, 8.925, 5.409], [3.595, 4.79, 12.23], [7.341, 1.3, 11.928], [8.751, 1.072, 5.131], [1.537, 7.853, 12.243], [6.574, 8.208, 10.073], [1.006, 2.945, 9.663], [7.765, 3.604, 17.797], [7.129, 9.038, 23.439], [5.441, 7.367, 18.585], [8.879, 6.454, 22.34], [5.376, 1.202, 22.338], [3.578, 4.838, 19.711], [5.377, 6.452, 22.342], [9.905, 5.74, 17.932], [7.298, 4.701, 19.775], [5.372, 0.891, 20.244], [0.71, 2.704, 14.968], [2.082, 2.288, 16.372], [1.876, 10.333, 23.809], [8.892, 0.905, 20.109], [0.132, 5.046, 21.861], [1.907, 6.045, 20.062], [0.128, 9.041, 23.44], [1.877, 6.452, 22.345], [0.124, 10.295, 21.856], [5.693, 7.423, 16.313], [3.635, 3.338, 18.243], [3.625, 10.29, 21.854], [0.128, 3.789, 23.442], [7.128, 2.316, 22.05], [1.875, 2.639, 23.866], [5.265, 6.18, 20.227], [8.904, 7.439, 18.529], [3.629, 10.194, 15.141], [4.432, 3.743, 14.91], [8.879, 7.89, 23.867], [8.951, 3.608, 20.067], [5.377, 10.331, 23.811], [7.118, 10.088, 19.784], [0.128, 7.571, 22.05], [9.712, 3.891, 15.492], [7.159, 6.153, 18.341], [8.875, 10.332, 23.815], [3.512, 9.874, 19.77], [8.879, 1.203, 22.34], [3.628, 9.039, 23.438], [0.194, 9.897, 19.753], [1.877, 7.892, 23.869], [7.583, 2.166, 14.68], [3.335, 6.714, 15.347], [7.129, 10.289, 21.854], [3.627, 7.565, 22.053], [5.436, 8.886, 19.938], [8.988, 6.21, 20.232], [1.827, 8.858, 19.86], [9.073, 2.15, 18.505], [0.127, 2.323, 22.047], [1.957, 2.169, 18.567], [3.832, 8.558, 18.004], [7.128, 7.565, 22.051], [8.874, 5.081, 23.812], [7.178, 0.857, 16.056], [6.684, 4.918, 15.421], [8.784, 8.872, 20.021], [5.378, 2.639, 23.864], [3.624, 5.038, 21.858], [0.208, 4.814, 19.708], [4.286, 5.773, 17.898], [7.125, 5.039, 21.856], [3.626, 2.316, 22.051], [5.375, 5.08, 23.814], [3.626, 3.787, 23.442], [8.879, 2.64, 23.868], [1.875, 1.204, 22.336], [7.155, 8.704, 17.92], [5.378, 7.89, 23.865], [7.128, 3.787, 23.44], [1.877, 5.082, 23.821], [1.873, 0.893, 20.247], [6.95, 1.04, 18.252], [3.722, 1.744, 15.175], [0.027, 10.212, 16.589], [1.716, 10.304, 14.182], [1.745, 4.169, 14.153], [3.197, 8.51, 16.14], [0.48, 0.714, 18.179], [0.151, 0.663, 14.912], [6.229, 3.358, 13.992], [3.562, 0.751, 18.305], [2.264, 1.59, 13.818], [6.232, 4.488, 12.43], [10.151, 8.868, 17.89], [1.913, 3.593, 20.03], [8.394, 7.153, 16.253], [5.17, 2.043, 18.536], [2.108, 9.231, 12.802], [8.498, 5.024, 16.517], [5.327, 1.714, 16.424], [4.76, 5.508, 15.962], [5.622, 3.625, 19.734], [0.212, 3.269, 18.237]]}, "structure_after_r2SCAN": {"cell_angstrom": [10.5, 10.5, 29.0], "elements": "Si O Si Si Si O O O O Si O O Si O O O O O Si O O Si O O Si Si O Si O Si O O O O Si O O Si O Si O O O Si Si O Si Si Si O Si O O O Si O O O O O O O O Si O O O O O Si O O O Hf Hf Hf Hf Hf Hf O Hf O Hf O O O O O Hf Hf O O O O Hf O O O Hf O O O O O Hf O O O O Hf Hf Hf Hf O O O O O O O O Hf O Hf O O O Hf O O O O Hf O O O O Hf O Hf O O Hf O O O Sn Ga Ga O Sn O O Sn O O O O O O Sn O Sn O Sn O O", "tags": "11110110001110111110001100100110001001000111100100111100011001000011011112122121111121212221122221111212121121221211221111211221112211222222122211111111111111111111111", "positions_angstrom": [[9.309, 8.432, 11.686], [9.389, 10.049, 11.784], [6.462, 7.999, 11.726], [2.668, 7.899, 9.276], [8.864, 7.868, 6.29], [9.999, 2.132, 11.823], [2.008, 6.363, 13.098], [5.533, 2.681, 6.628], [7.373, 4.471, 5.988], [2.384, 2.802, 8.843], [1.781, 8.736, 15.668], [9.31, 4.049, 10.261], [5.171, 5.169, 11.702], [10.433, 10.126, 8.518], [3.371, 9.384, 9.388], [8.787, 1.203, 9.728], [9.29, 8.008, 10.119], [3.2, 1.621, 9.596], [7.974, 7.485, 9.332], [9.747, 3.645, 5.339], [7.304, 3.575, 8.432], [9.928, 2.061, 5.719], [5.489, 6.747, 12.06], [10.563, 7.824, 12.438], [4.35, 5.27, 8.748], [6.373, 3.944, 7.138], [2.046, 7.433, 10.682], [0.784, 9.171, 7.506], [3.167, 4.187, 8.628], [2.214, 4.794, 12.832], [1.036, 4.333, 11.785], [6.188, 0.344, 5.609], [8.029, 0.079, 7.454], [1.421, 7.861, 8.192], [0.119, 3.363, 10.905], [2.064, 2.247, 7.38], [4.922, 0.519, 7.962], [5.928, 0.466, 12.025], [10.311, 8.581, 6.369], [8.949, 4.845, 6.12], [3.718, 6.763, 8.827], [9.41, 0.558, 16.687], [7.958, 7.807, 12.352], [8.497, 4.551, 8.977], [4.15, 0.331, 9.379], [1.906, 10.106, 6.823], [2.13, 1.106, 6.247], [8.909, 1.01, 11.324], [5.07, 1.144, 6.461], [5.334, 5.141, 7.479], [7.602, 7.766, 16.216], [5.943, 9.386, 12.395], [5.188, 0.507, 10.607], [7.787, 5.901, 9.49], [7.746, 10.481, 5.848], [3.649, 1.097, 5.663], [9.071, 6.394, 5.615], [5.183, 4.982, 10.102], [5.388, 1.377, 13.293], [9.815, 1.931, 7.348], [0.899, 1.515, 5.248], [7.628, 9.102, 15.346], [9.45, 4.824, 7.677], [9.256, 0.728, 8.287], [8.181, 7.773, 7.775], [7.981, 8.925, 5.409], [3.723, 4.669, 12.22], [7.39, 1.194, 11.859], [8.751, 1.072, 5.131], [1.666, 7.672, 12.236], [6.683, 8.156, 10.098], [1.007, 2.896, 9.658], [8.202, 3.138, 17.702], [7.614, 8.503, 23.339], [5.904, 6.895, 18.486], [9.364, 5.919, 22.24], [5.861, 0.667, 22.237], [4.044, 4.345, 19.616], [5.862, 5.916, 22.241], [10.368, 5.276, 17.82], [7.75, 4.218, 19.675], [5.85, 0.385, 20.136], [1.102, 2.341, 14.942], [2.504, 1.903, 16.323], [2.36, 9.798, 23.708], [9.355, 0.399, 20.0], [0.617, 4.51, 21.76], [2.381, 5.549, 19.966], [0.613, 8.506, 23.339], [2.362, 5.917, 22.244], [0.609, 9.76, 21.755], [6.163, 7.013, 16.236], [4.102, 2.853, 18.182], [4.11, 9.755, 21.753], [0.613, 3.254, 23.341], [7.613, 1.78, 21.949], [2.36, 2.104, 23.765], [5.765, 5.667, 20.112], [9.378, 6.965, 18.426], [4.038, 9.858, 15.052], [4.79, 3.424, 14.877], [9.364, 7.355, 23.766], [9.404, 3.118, 19.974], [5.862, 9.796, 23.71], [7.592, 9.59, 19.68], [0.613, 7.036, 21.949], [10.043, 3.476, 15.384], [7.629, 5.67, 18.214], [9.36, 9.796, 23.714], [3.972, 9.38, 19.663], [9.364, 0.668, 22.239], [4.113, 8.503, 23.338], [0.65, 9.41, 19.651], [2.362, 7.357, 23.768], [7.883, 1.806, 14.5], [3.802, 6.405, 15.194], [7.614, 9.753, 21.754], [4.112, 7.03, 21.952], [5.904, 8.385, 19.848], [9.458, 5.706, 20.126], [2.28, 8.364, 19.712], [9.532, 1.697, 18.427], [0.612, 1.788, 21.946], [2.416, 1.691, 18.489], [4.307, 8.108, 17.891], [7.613, 7.03, 21.95], [9.359, 4.546, 23.711], [7.619, 0.505, 15.928], [7.084, 4.538, 15.324], [9.262, 8.36, 19.946], [5.862, 2.104, 23.764], [4.108, 4.503, 21.758], [0.672, 4.335, 19.605], [4.714, 5.326, 17.797], [7.61, 4.504, 21.756], [4.111, 1.781, 21.95], [5.86, 4.545, 23.713], [4.111, 3.252, 23.341], [9.364, 2.104, 23.767], [2.36, 0.669, 22.236], [7.626, 8.224, 17.858], [5.863, 7.355, 23.764], [7.612, 3.252, 23.339], [2.362, 4.547, 23.72], [2.348, 0.378, 20.144], [7.397, 0.535, 18.125], [4.128, 1.42, 15.108], [0.433, 9.812, 16.492], [2.134, 9.999, 14.14], [2.023, 3.884, 14.125], [3.634, 8.169, 16.038], [0.909, 0.263, 18.095], [0.56, 0.292, 14.842], [6.56, 3.073, 13.876], [4.024, 0.267, 18.202], [2.642, 1.293, 13.771], [6.356, 4.266, 12.36], [10.55, 8.447, 17.763], [2.37, 3.1, 19.948], [8.848, 6.723, 16.15], [5.635, 1.552, 18.442], [2.428, 8.986, 12.712], [8.882, 4.604, 16.45], [5.759, 1.331, 16.331], [5.164, 5.162, 15.857], [6.095, 3.119, 19.643], [0.672, 2.806, 18.144]]}, "run_times": ["melt and quench of 2 cells with the learned potential PET-MAD, 64 runs (167 atoms): 2,105 to 6,058 s each on 4 vCPUs (AMD EPYC, Intel Xeon).", "r²SCAN relaxation, 128 runs (167 atoms): 113 to 1,350 s each on 16 vCPUs (AMD EPYC, Intel Xeon).", "HSE06 single point, 4 runs (167 atoms): 551 to 1,048 s each on 16 vCPUs (Intel Xeon)."]}